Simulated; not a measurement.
{"formula": "Ca2CoSbO6", "space_group": "P2_1/m", "property": "orbital make-up of the electronic states", "method": {"name": "r²SCAN+U (U = 2.3 eV on Co), with Löwdin's projections of the states", "program": "our DFT code", "known_error": "In our tests on eleven compounds of Cr to Ni, VASP's U, which acts on other orbitals than our DFT code's, gave the d states 1 to 9 points more of the valence edge, in one made the lowest empty state another band's, and moved the d states' centre up by up to 0.4 eV and the anion's p down by up to 0.6 in the five where those were compared, while another choice of orbitals often changes a share by 10 to 60% of itself."}, "notes": ["Our DFT code projects the states on free atoms' orbitals, made orthogonal by Löwdin's method, and our own script averages over energy, so counts and shares are approximate.", "A shell's centre is the mean energy of the middle 80% of its filled states, over all its element's atoms, and its marks are the means around their 10% and 90% points. Its count includes its share of the bonds, so a formally empty shell has one too.", "What a shell has below the lowest energy that is counted, as in the 2s bands of N, O and F, is left out, so its count can be short.", "Energies are from the valence-band top, and states are counted down to −12 eV, or −17 for Sb 5s. A shell may have gaps between its marks, so its centre is a mean and needn't be a level. Weight in a distant band can pull a mark far out, and the centre too.", "The U lowers the filled states of the shell that it acts on and raises the empty ones, so these figures depend on its size.", "The shares of the highest filled and the lowest empty state are means over any states that are degenerate with them. Those within 0.3 eV can differ, since a flatter band nearby can outweigh that state.", "The rest of the states lies in shells that aren't named, such as most elements' outer s, or in no orbital, as between the atoms. Most metals' empty p shells aren't projected on, so their neighbours' counts and shares take in part of that weight.", "The empty d shell of Ca is projected on for the shares, and not for the counts.", "The d shell of Ca is wide enough to take in part of the neighbours' states, so its weight in the filled states can be too high.", "These states are calculated without spin–orbit coupling, which would split Sb 5p.", "The remaining notes are on the crystal's structure and ground state.", "In our tests on oxides, the gap in r²SCAN with a U missed measured ones by 0.5 eV on average, and was about as often too wide as too narrow.", "r²SCAN+U can choose the wrong magnetic order, or give one to a crystal that really has none."], "caution": "The crystal's structure or ground state is in some doubt; see the notes after the results.", "structure": {"cell": {"a": 5.445, "b": 7.593, "c": 5.613, "beta": 90.16}, "sites": [["Ca", "2e", 0.0172, 0.25, 0.4349], ["Ca", "2e", 0.4907, 0.25, 0.9552], ["Co", "2a", 0, 0, 0], ["Sb", "2d", 0.5, 0, 0.5], ["O", "2e", 0.6033, 0.25, 0.5335], ["O", "2e", 0.9258, 0.25, 0.0198], ["O", "4f", 0.2084, 0.046, 0.6957], ["O", "4f", 0.3072, 0.049, 0.2098]], "relaxed_in": "r²SCAN+U (U = 2.3 eV on Co)", "starting_structure": "a calculated one from the Alexandria database"}, "values": {"filled_shells": {"Co 3d": {"electrons_per_atom": 6.8, "centre_eV": -4.6, "lower_mark_eV": -6.4, "upper_mark_eV": -1.1}, "Sb 5s": {"electrons_per_atom": 0.6, "centre_eV": -8.13, "lower_mark_eV": -9.0, "upper_mark_eV": -4.8}, "Sb 5p": {"electrons_per_atom": 1.1, "centre_eV": -4.8, "lower_mark_eV": -6.7, "upper_mark_eV": -2.5}, "O 2p": {"electrons_per_atom": 5.2, "centre_eV": -2.19, "lower_mark_eV": -5.3, "upper_mark_eV": -0.6}}, "shares_within_0.3_eV_of_the_valence_band_top_percent": {"O 2p": 81, "Co 3d": 15, "Ca 3d": 2, "the rest": 3}, "shares_within_0.3_eV_of_the_conduction_band_bottom_percent": {"Co 3d": 83, "O 2p": 14, "Ca 3d": 1, "the rest": 1}, "shares_of_the_highest_filled_state_percent": {"O 2p": 82, "Co 3d": 13, "Ca 3d": 1, "the rest": 3}, "shares_of_the_lowest_empty_state_percent": {"Co 3d": 84, "O 2p": 13, "Ca 3d": 1, "the rest": 1}}, "ground_state": {"method": "r²SCAN+U", "program": "our DFT code", "energy_above_hull_meV_per_atom": 41, "magnetic_order": "antiferromagnetic", "kind_of_order_is_decided_in_this_method": false}, "notes_on_the_results": {"notes": ["The remaining notes are on the crystal's structure and ground state.", "The electrons with a U may settle in several states, and this is the lowest that a search found in this cell."]}, "run_times": {"this_property": ["Our DFT code, r²SCAN+U single point with density of states, 2 runs (40 atoms, 4×4×4 k-mesh, 392-point k-mesh for the density of states, spin-polarised): 3.2 to 7.5 min each on 16 vCPUs (AMD EPYC).", "Of these, the runs added for the analysis of the shells (methods run: r²SCAN+U) used 2.0 vCPU-hours.", "Of these, the runs added for the analysis of the band edges (methods run: r²SCAN+U) used 51 vCPU-minutes.", "A calculation may also rest on runs that weren't added for it."]}}